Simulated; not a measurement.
{"formula": "Na4AgBr5", "space_group": "Immm", "property": "spin–orbit splittings at the band edges", "method": {"name": "r²SCAN with spin–orbit coupling", "program": "dft", "known_error": "In our tests on 11 semiconductors with no atom heavier than tellurium, r²SCAN's split-off energies were typically 5% under the measured ones (in Carrier and Wei, arXiv:cond-mat/0403409), while its gaps are usually too narrow, and its spin splittings have had only one test against measurement (Sakano et al., arXiv:1205.3005)."}, "notes": ["The bands, and so the gap, were made self-consistent with spin–orbit coupling, with no atom moved.", "The crystal has an inversion, which with time reversal keeps every level twofold, so no band's spins are split.", "Coordinates of k are in the reciprocal axes of the conventional cell.", "The remaining notes are on the crystal's structure and ground state.", "r²SCAN+rVV10 puts Cu's and Ag's filled d levels too high, so such a compound's gap is typically 1 to 2 eV too narrow, and can close."], "structure": {"cell": {"a": 4.154, "b": 5.861, "c": 20.671}, "sites": [["Na", "4i", 0, 0, 0.199], ["Na", "4i", 0, 0, 0.4012], ["Ag", "2a", 0, 0, 0], ["Br", "2d", 0.5, 0, 0.5], ["Br", "4j", 0.5, 0, 0.0972], ["Br", "4j", 0.5, 0, 0.3]], "relaxed_in": "r²SCAN+rVV10", "starting_structure": "a calculated one, made by putting other elements into a structure from the Materials Project or the Crystallography Open Database and relaxing it with the learned potential PET-OMat"}, "values": {"r²SCAN_gap_without_the_coupling_eV": 3.05, "r²SCAN_gap_with_the_coupling_eV": 3.03, "valence_top_at": "near k = (0.22, 0.51, 0.24)", "conduction_bottom_at": "Γ", "valence_spin_splitting_meV": 0, "valence_spin_splitting_coefficient_α_eV_Å": 0, "conduction_spin_splitting_meV": 0, "conduction_spin_splitting_coefficient_α_eV_Å": 0}, "ground_state": {"method": "r²SCAN+rVV10", "program": "dft", "energy_above_hull_meV_per_atom": 6, "magnetic_order": "none"}, "notes_on_the_results": {"notes": ["Without the coupling, neither edge is a threefold level that lies clear of the other bands, so no split-off energy is given."]}, "run_times": {"this_property": ["r²SCAN single point, 2 runs (10 atoms): 5 s (40 k-points) and 10 s (160 k-points) on 4 vCPUs (AMD EPYC).", "r²SCAN single point with band energies, 2 runs (10 atoms, 40 k-points): 9 s (bands at 35 k-points) and 12 s (bands at 60 k-points) on 4 vCPUs (AMD EPYC).", "r²SCAN+SOC single point with band energies (10 atoms, 40 k-points, with a search for the band edges over many further k-points): 9 s on 16 vCPUs (Intel Xeon).", "Together these used 4.8 vCPU-minutes."]}}